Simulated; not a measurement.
{"formula": "N", "space_group": "Pa-3", "property": "band gap", "method": {"name": "HSE06, without phonons or spin–orbit coupling, but for the values that name the coupling", "program": "dft", "known_error": "In our tests on crystals of molecules or rare-gas atoms, HSE06's gap was 2 to 4.6 eV narrower than our G₀W₀'s and 3.8 narrower than one measured band gap, though 0.3 above one edge of absorption."}, "values": {"band_gap_eV": 9.65, "gap_type": "indirect", "valence_top_at": "X", "conduction_bottom_at": "Γ", "least_direct_gap_eV": 9.68, "least_direct_gap_at": "Γ", "band_gap_with_spin_orbit_eV": 9.65}, "measured": ["Measured on N2 (Pa-3): optical gap 8.5 eV (film, 6 K, VUV absorption)."], "structure": {"cell": {"a": 5.477}, "sites": [["N", "8c", 0.0576, 0.0576, 0.0576]], "relaxed_in": "r²SCAN+rVV10", "starting_structure": "a calculated one from the Materials Project"}, "ground_state": {"method": "r²SCAN+rVV10", "program": "dft", "energy_above_hull_meV_per_atom": 0, "band_gap_eV": 7.97, "magnetic_order": "none"}, "notes_on_the_results": {"notes": ["Spin–orbit coupling doesn't change the gap in r²SCAN on this structure, and so is taken not to change HSE06's."]}, "run_times": {"this_property": ["HSE06 single point (8 atoms, 32 k-points): 8 s on 16 vCPUs (AMD EPYC).", "r²SCAN single point, 2 runs (8 atoms): 1 s (54 k-points) and 3 s (250 k-points) on 4 vCPUs (AMD EPYC).", "r²SCAN single point with band energies, 2 runs (8 atoms, 54 k-points): 1 s (bands at 6 k-points) and 4 s (bands at 36 k-points) on 4 vCPUs.", "r²SCAN+SOC single point with band energies (8 atoms, 54 k-points, with a search for the band edges): 17 s on 16 vCPUs (AMD EPYC).", "Together these used 7.3 vCPU-minutes.", "Of these, the runs added for a study of the band edges with spin–orbit coupling used 5.1 vCPU-minutes."]}}